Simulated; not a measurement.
{"formula": "Ca6HfO8", "space_group": "Fm-3m", "property": "Seebeck coefficient against doping and temperature", "of": {"carriers": "electrons"}, "method": {"name": "Boltzmann equation at a constant relaxation time, on HSE06's bands with spin–orbit coupling, as our own script fitted them to its levels and r²SCAN's", "program": "The DFT code and BoltzTraP2 26.3.1"}, "notes": ["BoltzTraP2 interpolated the bands from 36 k-points that symmetry leaves distinct, and misses further points near the edges by about 1 meV.", "Each mass is that of one parabolic band with as many electrons and the same conductivity or Seebeck coefficient.", "While one sign of carrier conducts, the coefficient depends on how the relaxation time changes with energy, and not on its length. The second set of values has scattering in proportion to the density of states, which in doped crystals missed measurements by more, nearly always falling short, and sometimes had the wrong sign.", "Doping only moves the Fermi level in the static crystal's bands, which is crude at 10²¹ per cm³. Phonon drag and polarons are left out, and whether the crystal can be so doped or so heated isn't calculated.", "The remaining notes are on the crystal's structure and ground state.", "The gap in r²SCAN is typically 20 to 30% too narrow, by our tests."], "caution": "Some of these results are doubtful; see the notes after them.", "values": {"net_doping_per_cm3": [1e+18, 1e+19, 1e+20, 1e+21], "seebeck_coefficient_microvolt_per_K": {"300 K": [-544, -348, -168, -48], "600 K": [-642, -444, -252, -92], "900 K": [-697, -499, -304, -130]}, "seebeck_coefficient_with_scattering_by_density_of_states_microvolt_per_K": {"300 K": [-476, -282, -121, -30], "600 K": [-583, -386, -200, -59], "900 K": [-641, -443, -250, -88]}, "conductivity_over_relaxation_time_1e18_per_ohm_m_s": {"300 K": [0.037, 0.37, 3.7, 36], "600 K": [0.037, 0.36, 3.6, 35], "900 K": [0.036, 0.36, 3.6, 35]}, "fermi_level_above_the_conduction_band_bottom_eV": {"300 K": [-0.09, -0.03, 0.04, 0.23], "600 K": [-0.25, -0.13, 0.0, 0.22], "900 K": [-0.42, -0.25, -0.06, 0.2]}, "conductivity_mass_in_electron_masses": {"300 K": [0.76, 0.76, 0.77, 0.79], "600 K": [0.77, 0.77, 0.77, 0.8], "900 K": [0.78, 0.78, 0.79, 0.81]}, "seebeck_mass_in_electron_masses": {"300 K": [1.5, 1.5, 1.6, 1.6], "600 K": [1.6, 1.6, 1.6, 1.6], "900 K": [1.6, 1.6, 1.6, 1.7]}, "highest_power_factor_over_relaxation_time_1e10_W_per_m_K2_s": {"300 K": 11, "600 K": 32, "900 K": 59}, "doping_at_that_power_factor_per_cm3": {"300 K": 2e+20, "600 K": 5e+20, "900 K": 1e+21}, "seebeck_coefficient_at_that_power_factor_microvolt_per_K": {"300 K": -119, "600 K": -130, "900 K": -130}, "gap_of_these_bands_eV": 5.79}, "structure": {"cell": {"a": 9.529}, "sites": [["Ca", "24d", 0, 0.25, 0.25], ["Hf", "4a", 0, 0, 0], ["O", "8c", 0.25, 0.25, 0.25], ["O", "24e", 0.2202, 0, 0]], "relaxed_in": "r²SCAN", "starting_structure": "a calculated one from the Materials Project"}, "ground_state": {"method": "r²SCAN", "program": "dft", "energy_above_hull_meV_per_atom": 12, "magnetic_order": "none"}, "notes_on_the_results": {"notes": ["The bands are r²SCAN's, corrected by a fit to HSE06's own levels at 33 k-points. Near the edges the fit misses a point that is left out of it by about 1 meV, on average.", "The bands have a gap of 5.79 eV, against a gap of 4.66 eV in r²SCAN with spin–orbit coupling.", "Within 0.3 eV of their bottom, the conduction bands have minima at Γ (one valley, shared by 2 bands) and at Γ (one valley, 0.04 eV higher).", "The highest power factor is sought among the dopings of 10¹⁷ to 10²¹ per cm³ that give the coefficient the carriers' own sign, and leave the Fermi level within 0.5 eV of the gap. At 900 K it is still rising at one of those limits."], "on_the_method": {"known_error": "In our only tests with gaps over 1 eV in r²SCAN, on three oxides and TiCoSb, whose gaps reach 2.2 eV, it fell short of all 14 measured coefficients, typically by a third."}}, "run_times": {"this_property": ["r²SCAN+SOC single point with band energies, 3 runs (15 atoms, 4×4×4 k-mesh): from 13 s (bands at 7 k-points) to 25 s (bands at 37 k-points) on 16 vCPUs (AMD EPYC), summing to 56 s.", "r²SCAN+SOC single point with band energies (15 atoms, 4×4×4 k-mesh, bands at 3 k-points): 25 s on 4 vCPUs (AMD EPYC).", "Gaussian-process model of a hybrid's correction to the bands, 3 runs: 1 s each on 4 vCPUs (Intel Xeon), summing to 3 s.", "HSE06+SOC single point with band energies, 2 runs (15 atoms, 16 k-points, light settings): 1.9 min (bands at 12 k-points) and 2.6 min (bands at 18 k-points) on 16 vCPUs (AMD EPYC).", "BoltzTraP2, band interpolation and Boltzmann transport (15 atoms, 16 bands, 36 irreducible k-points): 7 s on 4 vCPUs (Intel Xeon).", "BoltzTraP2, band interpolation and search for valleys (15 atoms, 16 bands, 36 irreducible k-points): 2 s on 4 vCPUs (Intel Xeon).", "Together these used 89 vCPU-minutes."]}}